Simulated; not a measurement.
{"material": "amorphous Lu₀.₆B₀.₄O₁.₅ on GaN", "family": "amorphous insulators on GaN and silicon carbide", "design": {"channel": "GaN", "host": "Lu", "guest": "B", "share": 0.4, "nitrogen": 0}, "what": "one periodic stack of amorphous Lu₀.₆B₀.₄O₁.₅ and GaN(0001), with two interfaces", "formula": "Ga120Lu28B18H18N120O78", "method": "Quenched from the melt with the learned potential PET-MAD, and partly relaxed in r²SCAN with the channel's inner planes held. The barriers use this stack's line-up, HSE06 edges for the channel, and dielectric-dependent PBE0 edges for the vibrating glass. The channel is two mirrored halves, whose backs are capped with hydrogen and face each other across a gap.", "check_against_measurements": {"summary": "Barriers for holes were compared with 18 photoemission values from three groups, mostly of simple oxides on GaN. A change of insulator within one group's values was 0.63 eV off, against 1.03 eV for predicting no change, but among the metal oxides alone it was hardly better than predicting no change. Barriers for electrons failed the same check (1.6 eV off, no better than no change), and oxynitrides, the interface's own dipole and the other properties are unchecked.", "properties": {"barrier for holes": {"bar": "missed, with an error in a change of 0.63 eV, where 0.5 was allowed and predicting no change gives 1.03", "least_change_taken_as_resolved": "0.65 eV"}}, "failed": {"barrier for electrons": "an error in a change of 1.63 eV, against a bar of 0.50 and 1.60 for predicting no change"}}, "known_limit": "Against 12 measured cases on GaN and SiC, ten of this method's conduction edges were within about 0.8 eV, as often high as low. MgO's was about 3 eV too low, and that of an oxide of Al and Ti 1.5 eV too high. So a change in the barrier for electrons between insulators was no better than predicting none.", "caveats": ["By our own rule, a cell is partly crystallised if its cations' strongest Bragg peak is over half a perfect crystal's. Glassy ones have 0.15 to 0.4 of it, and some lie between.", "The hybrid's gaps of these glasses can miss those of real films by about 2 eV either way. Silica's is 9.9 eV against a measured 8.9 (Afanas'ev and Stesmans, 2000), and MgO's barriers on GaN are 2.3 eV for holes and 0.1 for electrons, against a measured 1.2 and 2.8 (Supardan and colleagues, 2019)."], "quench_ps": 14.4, "partly_crystallised": false, "strongest_bragg_peak_of_the_cations": 0.194, "barriers_ev": {"electrons": 2.682, "holes": 0.952}, "r2scan_gap_at_one_k_point_ev": 2.414, "largest_force_left_ev_angstrom": 0.037, "structure_from_learned_potential": {"lattice_angstrom": [[9.567, 5.524, 0.0], [-9.567, 5.524, 0.0], [0.0, 0.0, 45.629]], "sites_fractional": [["Ga", 0.0038, 0.4988, 0.6124], ["Ga", 0.1681, 0.8288, 0.615], ["Ga", 0.0024, 0.0024, 0.6075], ["Ga", 0.1645, 0.3304, 0.6149], ["Ga", 0.3383, 0.6679, 0.6133], ["Ga", 0.3305, 0.1586, 0.6152], ["Ga", 0.4988, 0.4983, 0.6148], ["Ga", 0.6614, 0.8319, 0.6126], ["Ga", 0.4987, 0.9994, 0.6154], ["Ga", 0.6732, 0.3386, 0.6174], ["Ga", 0.8334, 0.671, 0.6142], ["Ga", 0.8342, 0.1683, 0.6186], ["N", 0.1679, 0.6656, 0.599], ["N", 0.3308, 0.9945, 0.6006], ["N", 0.1692, 0.1673, 0.5993], ["N", 0.3318, 0.4971, 0.6008], ["N", 0.4982, 0.8358, 0.599], ["N", 0.5013, 0.3298, 0.6025], ["N", 0.6653, 0.6653, 0.6], ["N", 0.8336, 0.0018, 0.6016], ["N", 0.6696, 0.1698, 0.6026], ["N", 0.8374, 0.5042, 0.6012], ["N", 0.0045, 0.8354, 0.6009], ["N", 0.9974, 0.3292, 0.6011], ["Ga", 0.1671, 0.6668, 0.5572], ["Ga", 0.3332, 0.999, 0.5581], ["Ga", 0.169, 0.1685, 0.5568], ["Ga", 0.3333, 0.4997, 0.558], ["Ga", 0.499, 0.8339, 0.5572], ["Ga", 0.5008, 0.3328, 0.5589], ["Ga", 0.6661, 0.666, 0.5576], ["Ga", 0.8319, 0.001, 0.5575], ["Ga", 0.6672, 0.1675, 0.5592], ["Ga", 0.8333, 0.4998, 0.5581], ["Ga", 0.001, 0.832, 0.5572], ["Ga", 0.9993, 0.3321, 0.5581], ["N", 0.0, 0.5, 0.544], ["N", 0.1667, 0.8333, 0.544], ["N", 0.0, 0.0, 0.544], ["N", 0.1667, 0.3333, 0.544], ["N", 0.3333, 0.6667, 0.544], ["N", 0.3333, 0.1667, 0.544], ["N", 0.5, 0.5, 0.544], ["N", 0.6667, 0.8333, 0.544], ["N", 0.5, 0.0, 0.544], ["N", 0.6667, 0.3333, 0.544], ["N", 0.8333, 0.6667, 0.544], ["N", 0.8333, 0.1667, 0.544], ["Ga", 0.0, 0.5, 0.5011], ["Ga", 0.1667, 0.8333, 0.5011], ["Ga", 0.0, 0.0, 0.5011], ["Ga", 0.1667, 0.3333, 0.5011], ["Ga", 0.3333, 0.6667, 0.5011], ["Ga", 0.3333, 0.1667, 0.5011], ["Ga", 0.5, 0.5, 0.5011], ["Ga", 0.6667, 0.8333, 0.5011], ["Ga", 0.5, 0.0, 0.5011], ["Ga", 0.6667, 0.3333, 0.5011], ["Ga", 0.8333, 0.6667, 0.5011], ["Ga", 0.8333, 0.1667, 0.5011], ["N", 0.1667, 0.6667, 0.487], ["N", 0.3333, 1.0, 0.487], ["N", 0.1667, 0.1667, 0.487], ["N", 0.3333, 0.5, 0.487], ["N", 0.5, 0.8333, 0.487], ["N", 0.5, 0.3333, 0.487], ["N", 0.6667, 0.6667, 0.487], ["N", 0.8333, 1.0, 0.487], ["N", 0.6667, 0.1667, 0.487], ["N", 0.8333, 0.5, 0.487], ["N", 0.0, 0.8333, 0.487], ["N", 1.0, 0.3333, 0.487], ["Ga", 0.1667, 0.6667, 0.4442], ["Ga", 0.3333, 1.0, 0.4442], ["Ga", 0.1667, 0.1667, 0.4442], ["Ga", 0.3333, 0.5, 0.4442], ["Ga", 0.5, 0.8333, 0.4442], ["Ga", 0.5, 0.3333, 0.4442], ["Ga", 0.6667, 0.6667, 0.4442], ["Ga", 0.8333, 1.0, 0.4442], ["Ga", 0.6667, 0.1667, 0.4442], ["Ga", 0.8333, 0.5, 0.4442], ["Ga", 0.0, 0.8333, 0.4442], ["Ga", 1.0, 0.3333, 0.4442], ["N", 0.0, 0.5, 0.4301], ["N", 0.1667, 0.8333, 0.4301], ["N", 0.0, 0.0, 0.4301], ["N", 0.1667, 0.3333, 0.4301], ["N", 0.3333, 0.6667, 0.4301], ["N", 0.3333, 0.1667, 0.4301], ["N", 0.5, 0.5, 0.4301], ["N", 0.6667, 0.8333, 0.4301], ["N", 0.5, 0.0, 0.4301], ["N", 0.6667, 0.3333, 0.4301], ["N", 0.8333, 0.6667, 0.4301], ["N", 0.8333, 0.1667, 0.4301], ["Ga", 0.0, 0.5, 0.3872], ["Ga", 0.1667, 0.8333, 0.3872], ["Ga", 0.0, 0.0, 0.3872], ["Ga", 0.1667, 0.3333, 0.3872], ["Ga", 0.3333, 0.6667, 0.3872], ["Ga", 0.3333, 0.1667, 0.3872], ["Ga", 0.5, 0.5, 0.3872], ["Ga", 0.6667, 0.8333, 0.3872], ["Ga", 0.5, 0.0, 0.3872], ["Ga", 0.6667, 0.3333, 0.3872], ["Ga", 0.8333, 0.6667, 0.3872], ["Ga", 0.8333, 0.1667, 0.3872], ["N", 0.1667, 0.6667, 0.3732], ["N", 0.3333, 1.0, 0.3732], ["N", 0.1667, 0.1667, 0.3732], ["N", 0.3333, 0.5, 0.3732], ["N", 0.5, 0.8333, 0.3732], ["N", 0.5, 0.3333, 0.3732], ["N", 0.6667, 0.6667, 0.3732], ["N", 0.8333, 1.0, 0.3732], ["N", 0.6667, 0.1667, 0.3732], ["N", 0.8333, 0.5, 0.3732], ["N", 0.0, 0.8333, 0.3732], ["N", 1.0, 0.3333, 0.3732], ["H", 0.3333, 1.0, 0.3508], ["H", 0.1667, 0.1667, 0.3508], ["H", 0.3333, 0.5, 0.3508], ["H", 0.5, 0.8333, 0.3508], ["H", 0.6667, 0.6667, 0.3508], ["H", 0.6667, 0.1667, 0.3508], ["H", 0.8333, 0.5, 0.3508], ["H", 0.0, 0.8333, 0.3508], ["H", 1.0, 0.3333, 0.3508], ["Ga", 0.0013, 0.5063, 0.0021], ["Ga", 0.1645, 0.836, 0.0], ["Ga", 0.9972, 0.0037, 0.0026], ["Ga", 0.1698, 0.3396, 0.9991], ["Ga", 0.333, 0.673, 0.9984], ["Ga", 0.3387, 0.1664, 0.9993], ["Ga", 0.4955, 0.4999, 0.0026], ["Ga", 0.6671, 0.8387, 0.0022], ["Ga", 0.4986, 0.0021, 0.003], ["Ga", 0.6784, 0.3373, 0.9979], ["Ga", 0.8277, 0.6682, 0.9985], ["Ga", 0.8341, 0.1695, 0.0018], ["N", 0.1673, 0.671, 0.0144], ["N", 0.3302, 0.0, 0.0152], ["N", 0.1712, 0.1711, 0.0123], ["N", 0.3312, 0.5057, 0.0145], ["N", 0.4992, 0.8353, 0.0147], ["N", 0.507, 0.3348, 0.0127], ["N", 0.6631, 0.6686, 0.014], ["N", 0.833, 0.0036, 0.017], ["N", 0.6681, 0.1701, 0.0145], ["N", 0.8333, 0.5058, 0.014], ["N", 0.9952, 0.8342, 0.0139], ["N", 0.0027, 0.3373, 0.0137], ["Ga", 0.1675, 0.6676, 0.0569], ["Ga", 0.332, 0.9997, 0.0574], ["Ga", 0.1679, 0.1678, 0.0564], ["Ga", 0.3327, 0.5013, 0.057], ["Ga", 0.4994, 0.8327, 0.0573], ["Ga", 0.5015, 0.3328, 0.0564], ["Ga", 0.6671, 0.6673, 0.057], ["Ga", 0.8331, 0.0003, 0.0584], ["Ga", 0.6671, 0.1677, 0.0572], ["Ga", 0.8326, 0.5006, 0.0568], ["Ga", 0.9991, 0.8327, 0.0567], ["Ga", 0.0008, 0.3338, 0.0569], ["N", 0.0, 0.5, 0.0709], ["N", 0.1667, 0.8333, 0.0709], ["N", 0.0, 0.0, 0.0709], ["N", 0.1667, 0.3333, 0.0709], ["N", 0.3333, 0.6667, 0.0709], ["N", 0.3333, 0.1667, 0.0709], ["N", 0.5, 0.5, 0.0709], ["N", 0.6667, 0.8333, 0.0709], ["N", 0.5, 0.0, 0.0709], ["N", 0.6667, 0.3333, 0.0709], ["N", 0.8333, 0.6667, 0.0709], ["N", 0.8333, 0.1667, 0.0709], ["Ga", 0.0, 0.5, 0.1138], ["Ga", 0.1667, 0.8333, 0.1138], ["Ga", 0.0, 0.0, 0.1138], ["Ga", 0.1667, 0.3333, 0.1138], ["Ga", 0.3333, 0.6667, 0.1138], ["Ga", 0.3333, 0.1667, 0.1138], ["Ga", 0.5, 0.5, 0.1138], ["Ga", 0.6667, 0.8333, 0.1138], ["Ga", 0.5, 0.0, 0.1138], ["Ga", 0.6667, 0.3333, 0.1138], ["Ga", 0.8333, 0.6667, 0.1138], ["Ga", 0.8333, 0.1667, 0.1138], ["N", 0.1667, 0.6667, 0.1279], ["N", 0.3333, 1.0, 0.1279], ["N", 0.1667, 0.1667, 0.1279], ["N", 0.3333, 0.5, 0.1279], ["N", 0.5, 0.8333, 0.1279], ["N", 0.5, 0.3333, 0.1279], ["N", 0.6667, 0.6667, 0.1279], ["N", 0.8333, 1.0, 0.1279], ["N", 0.6667, 0.1667, 0.1279], ["N", 0.8333, 0.5, 0.1279], ["N", 0.0, 0.8333, 0.1279], ["N", 1.0, 0.3333, 0.1279], ["Ga", 0.1667, 0.6667, 0.1708], ["Ga", 0.3333, 1.0, 0.1708], ["Ga", 0.1667, 0.1667, 0.1708], ["Ga", 0.3333, 0.5, 0.1708], ["Ga", 0.5, 0.8333, 0.1708], ["Ga", 0.5, 0.3333, 0.1708], ["Ga", 0.6667, 0.6667, 0.1708], ["Ga", 0.8333, 1.0, 0.1708], ["Ga", 0.6667, 0.1667, 0.1708], ["Ga", 0.8333, 0.5, 0.1708], ["Ga", 0.0, 0.8333, 0.1708], ["Ga", 1.0, 0.3333, 0.1708], ["N", 0.0, 0.5, 0.1848], ["N", 0.1667, 0.8333, 0.1848], ["N", 0.0, 0.0, 0.1848], ["N", 0.1667, 0.3333, 0.1848], ["N", 0.3333, 0.6667, 0.1848], ["N", 0.3333, 0.1667, 0.1848], ["N", 0.5, 0.5, 0.1848], ["N", 0.6667, 0.8333, 0.1848], ["N", 0.5, 0.0, 0.1848], ["N", 0.6667, 0.3333, 0.1848], ["N", 0.8333, 0.6667, 0.1848], ["N", 0.8333, 0.1667, 0.1848], ["Ga", 0.0, 0.5, 0.2277], ["Ga", 0.1667, 0.8333, 0.2277], ["Ga", 0.0, 0.0, 0.2277], ["Ga", 0.1667, 0.3333, 0.2277], ["Ga", 0.3333, 0.6667, 0.2277], ["Ga", 0.3333, 0.1667, 0.2277], ["Ga", 0.5, 0.5, 0.2277], ["Ga", 0.6667, 0.8333, 0.2277], ["Ga", 0.5, 0.0, 0.2277], ["Ga", 0.6667, 0.3333, 0.2277], ["Ga", 0.8333, 0.6667, 0.2277], ["Ga", 0.8333, 0.1667, 0.2277], ["N", 0.1667, 0.6667, 0.2417], ["N", 0.3333, 1.0, 0.2417], ["N", 0.1667, 0.1667, 0.2417], ["N", 0.3333, 0.5, 0.2417], ["N", 0.5, 0.8333, 0.2417], ["N", 0.5, 0.3333, 0.2417], ["N", 0.6667, 0.6667, 0.2417], ["N", 0.8333, 1.0, 0.2417], ["N", 0.6667, 0.1667, 0.2417], ["N", 0.8333, 0.5, 0.2417], ["N", 0.0, 0.8333, 0.2417], ["N", 1.0, 0.3333, 0.2417], ["H", 0.3333, 1.0, 0.2641], ["H", 0.1667, 0.1667, 0.2641], ["H", 0.3333, 0.5, 0.2641], ["H", 0.5, 0.8333, 0.2641], ["H", 0.6667, 0.6667, 0.2641], ["H", 0.6667, 0.1667, 0.2641], ["H", 0.8333, 0.5, 0.2641], ["H", 0.0, 0.8333, 0.2641], ["H", 1.0, 0.3333, 0.2641], ["O", 0.8419, 0.7034, 0.6537], ["Lu", 0.6604, 0.6842, 0.6756], ["O", 0.9801, 0.7284, 0.7192], ["B", 0.1765, 0.6535, 0.655], ["O", 0.9272, 0.9364, 0.8992], ["O", 0.6642, 0.0036, 0.9014], ["Lu", 0.0148, 0.2948, 0.6878], ["B", 0.4931, 0.6337, 0.8376], ["O", 0.969, 0.4621, 0.7116], ["Lu", 0.6505, 0.9885, 0.6803], ["Lu", 0.7713, 0.6282, 0.7415], ["O", 0.6923, 0.8955, 0.9624], ["B", 0.827, 0.0101, 0.9606], ["B", 0.8383, 0.9358, 0.8194], ["O", 0.2066, 0.3606, 0.9583], ["O", 0.5193, 0.8088, 0.715], ["O", 0.1078, 0.5264, 0.8241], ["B", 0.3397, 0.4116, 0.9469], ["Lu", 0.1152, 0.9778, 0.7284], ["Lu", 0.2322, 0.5376, 0.7845], ["O", 0.0059, 0.4891, 0.764], ["O", 0.5917, 0.3814, 0.9048], ["O", 0.3149, 0.7889, 0.7795], ["B", 0.9769, 0.41, 0.7386], ["O", 0.1417, 0.8342, 0.9605], ["Lu", 0.9786, 0.1298, 0.7675], ["O", 0.9936, 0.5031, 0.9613], ["O", 0.7077, 0.0053, 0.7669], ["O", 0.5838, 0.4045, 0.7484], ["Lu", 0.1234, 0.3402, 0.9079], ["O", 0.5259, 0.2985, 0.6864], ["Lu", 0.669, 0.4702, 0.8631], ["O", 0.1725, 0.5438, 0.9001], ["B", 0.707, 0.2509, 0.8348], ["O", 0.5625, 0.7603, 0.7633], ["O", 0.4721, 0.106, 0.9191], ["O", 0.3183, 0.4435, 0.7522], ["O", 0.1457, 0.763, 0.6557], ["O", 0.6041, 0.6506, 0.7228], ["O", 0.914, 0.0756, 0.8132], ["O", 0.2371, 0.4163, 0.7032], ["O", 0.2825, 0.9173, 0.7277], ["O", 0.5742, 0.0766, 0.7131], ["O", 0.8007, 0.6674, 0.9581], ["O", 0.4831, 0.3643, 0.7948], ["Lu", 0.9578, 0.7758, 0.8683], ["Lu", 0.3376, 0.3606, 0.8275], ["B", 0.6017, 0.4281, 0.7778], ["O", 0.4951, 0.5002, 0.655], ["Lu", 0.6227, 0.5689, 0.9267], ["O", 0.9424, 0.9897, 0.9626], ["Lu", 0.364, 0.2051, 0.8995], ["O", 0.6227, 0.821, 0.651], ["B", 0.8783, 0.9585, 0.7165], ["O", 0.2909, 0.1673, 0.7132], ["O", 0.8562, 0.8776, 0.8437], ["O", 0.5645, 0.7179, 0.9151], ["O", 0.8265, 0.2997, 0.8189], ["O", 0.5761, 0.1819, 0.8215], ["O", 0.2091, 0.3837, 0.8607], ["O", 0.8746, 0.5892, 0.8453], ["B", 0.2698, 0.4869, 0.7287], ["Lu", 0.0093, 0.2839, 0.8358], ["O", 0.3713, 0.1552, 0.9592], ["O", 0.7527, 0.666, 0.8882], ["Lu", 0.7015, 0.8445, 0.8815], ["O", 0.3335, 0.704, 0.9591], ["O", 0.0524, 0.5194, 0.6543], ["O", 0.0244, 0.7274, 0.907], ["O", 0.7823, 0.8986, 0.6958], ["B", 0.0106, 0.0772, 0.8932], ["O", 0.9642, 0.1588, 0.8795], ["Lu", 0.3542, 0.2752, 0.7539], ["O", 0.2482, 0.9868, 0.8814], ["Lu", 0.227, 0.8703, 0.808], ["O", 0.463, 0.4778, 0.9626], ["O", 0.3336, 0.0877, 0.8144], ["O", 0.5098, 0.7444, 0.8535], ["Lu", 0.4072, 0.0738, 0.689], ["O", 0.4969, 0.008, 0.6551], ["O", 0.7427, 0.3352, 0.9586], ["B", 0.267, 0.8768, 0.8787], ["O", 0.9952, 0.09, 0.7129], ["O", 0.3037, 0.6697, 0.6529], ["O", 0.3268, 0.824, 0.8981], ["O", 0.8496, 0.1424, 0.9619], ["O", 0.7355, 0.5252, 0.7862], ["Lu", 0.6929, 0.206, 0.9073], ["O", 0.9733, 0.2854, 0.7389], ["B", 0.6549, 0.3988, 0.6807], ["Lu", 0.9305, 0.6023, 0.6792], ["Lu", 0.924, 0.5326, 0.8056], ["O", 0.7337, 0.3982, 0.6568], ["O", 0.4904, 0.016, 0.9629], ["O", 0.1419, 0.1457, 0.9052], ["Lu", 0.1547, 0.674, 0.9315], ["O", 0.1469, 0.2902, 0.6537], ["O", 0.3842, 0.5791, 0.8173], ["O", 0.7131, 0.2818, 0.864], ["Lu", 0.4889, 0.9321, 0.747], ["O", 0.4435, 0.2585, 0.8521], ["O", 0.5375, 0.5428, 0.8448], ["O", 0.2957, 0.1273, 0.654], ["O", 0.8348, 0.1655, 0.6593], ["O", 0.352, 0.398, 0.9177], ["O", 0.2476, 0.5945, 0.7355], ["Lu", 0.9777, 0.8386, 0.9375], ["O", 0.154, 0.0971, 0.7658], ["O", 0.2133, 0.7955, 0.8521], ["O", 0.7252, 0.5192, 0.6982], ["O", 0.0452, 0.7434, 0.7842], ["O", 0.7333, 0.8456, 0.7999], ["O", 0.8817, 0.8932, 0.7425], ["B", 0.4413, 0.0919, 0.9481], ["Lu", 0.5031, 0.8577, 0.9304], ["B", 0.5618, 0.7388, 0.7326], ["O", 0.1478, 0.3148, 0.7996], ["B", 0.6758, 0.8783, 0.7768], ["O", 0.9022, 0.3476, 0.9216], ["Lu", 0.331, 0.3153, 0.6767], ["B", 0.4501, 0.1744, 0.8295], ["Lu", 0.2626, 0.622, 0.8599], ["Lu", 0.1377, 0.7074, 0.744], ["B", 0.8782, 0.3939, 0.9473]]}, "structure_after_r2scan": {"lattice_angstrom": [[9.567, 5.524, 0.0], [-9.567, 5.524, 0.0], [0.0, 0.0, 45.629]], "sites_fractional": [["Ga", 0.0043, 0.4979, 0.6124], ["Ga", 0.1683, 0.8285, 0.6151], ["Ga", 0.0035, 0.0023, 0.6087], ["Ga", 0.1644, 0.3291, 0.6154], ["Ga", 0.3394, 0.6679, 0.6134], ["Ga", 0.3312, 0.158, 0.6154], ["Ga", 0.4988, 0.497, 0.6149], ["Ga", 0.6615, 0.8305, 0.6126], ["Ga", 0.4988, 0.9988, 0.6155], ["Ga", 0.6733, 0.3377, 0.6174], ["Ga", 0.8344, 0.67, 0.6143], ["Ga", 0.8339, 0.1666, 0.6186], ["N", 0.1685, 0.6653, 0.5989], ["N", 0.3312, 0.9938, 0.6006], ["N", 0.1699, 0.1668, 0.5994], ["N", 0.3319, 0.4965, 0.6009], ["N", 0.4987, 0.8354, 0.5989], ["N", 0.502, 0.3292, 0.6023], ["N", 0.6658, 0.664, 0.6], ["N", 0.8342, 0.0006, 0.6015], ["N", 0.6698, 0.1692, 0.6025], ["N", 0.838, 0.5032, 0.6011], ["N", 0.0049, 0.8351, 0.6008], ["N", 0.9977, 0.3282, 0.6011], ["Ga", 0.1673, 0.6669, 0.5573], ["Ga", 0.3333, 0.999, 0.5583], ["Ga", 0.1688, 0.1683, 0.5572], ["Ga", 0.3331, 0.4996, 0.5583], ["Ga", 0.4989, 0.8339, 0.5573], ["Ga", 0.5009, 0.3327, 0.559], ["Ga", 0.666, 0.6657, 0.5578], ["Ga", 0.8322, 0.0009, 0.5579], ["Ga", 0.6673, 0.1675, 0.5593], ["Ga", 0.8334, 0.4998, 0.5583], ["Ga", 0.0012, 0.8324, 0.5575], ["Ga", 0.9994, 0.3319, 0.5583], ["N", 0.0, 0.5, 0.544], ["N", 0.1667, 0.8333, 0.544], ["N", 0.0, 0.0, 0.544], ["N", 0.1667, 0.3333, 0.544], ["N", 0.3333, 0.6667, 0.544], ["N", 0.3333, 0.1667, 0.544], ["N", 0.5, 0.5, 0.544], ["N", 0.6667, 0.8333, 0.544], ["N", 0.5, 0.0, 0.544], ["N", 0.6667, 0.3333, 0.544], ["N", 0.8333, 0.6667, 0.544], ["N", 0.8333, 0.1667, 0.544], ["Ga", 0.0, 0.5, 0.5011], ["Ga", 0.1667, 0.8333, 0.5011], ["Ga", 0.0, 0.0, 0.5011], ["Ga", 0.1667, 0.3333, 0.5011], ["Ga", 0.3333, 0.6667, 0.5011], ["Ga", 0.3333, 0.1667, 0.5011], ["Ga", 0.5, 0.5, 0.5011], ["Ga", 0.6667, 0.8333, 0.5011], ["Ga", 0.5, 0.0, 0.5011], ["Ga", 0.6667, 0.3333, 0.5011], ["Ga", 0.8333, 0.6667, 0.5011], ["Ga", 0.8333, 0.1667, 0.5011], ["N", 0.1667, 0.6667, 0.487], ["N", 0.3333, 1.0, 0.487], ["N", 0.1667, 0.1667, 0.487], ["N", 0.3333, 0.5, 0.487], ["N", 0.5, 0.8333, 0.487], ["N", 0.5, 0.3333, 0.487], ["N", 0.6667, 0.6667, 0.487], ["N", 0.8333, 1.0, 0.487], ["N", 0.6667, 0.1667, 0.487], ["N", 0.8333, 0.5, 0.487], ["N", 0.0, 0.8333, 0.487], ["N", 1.0, 0.3333, 0.487], ["Ga", 0.1667, 0.6667, 0.4442], ["Ga", 0.3333, 1.0, 0.4442], ["Ga", 0.1667, 0.1667, 0.4442], ["Ga", 0.3333, 0.5, 0.4442], ["Ga", 0.5, 0.8333, 0.4442], ["Ga", 0.5, 0.3333, 0.4442], ["Ga", 0.6667, 0.6667, 0.4442], ["Ga", 0.8333, 1.0, 0.4442], ["Ga", 0.6667, 0.1667, 0.4442], ["Ga", 0.8333, 0.5, 0.4442], ["Ga", 0.0, 0.8333, 0.4442], ["Ga", 1.0, 0.3333, 0.4442], ["N", 0.0, 0.5, 0.4301], ["N", 0.1667, 0.8333, 0.4301], ["N", 0.0, 0.0, 0.4301], ["N", 0.1667, 0.3333, 0.4301], ["N", 0.3333, 0.6667, 0.4301], ["N", 0.3333, 0.1667, 0.4301], ["N", 0.5, 0.5, 0.4301], ["N", 0.6667, 0.8333, 0.4301], ["N", 0.5, 0.0, 0.4301], ["N", 0.6667, 0.3333, 0.4301], ["N", 0.8333, 0.6667, 0.4301], ["N", 0.8333, 0.1667, 0.4301], ["Ga", 0.0, 0.5, 0.3872], ["Ga", 0.1667, 0.8333, 0.3872], ["Ga", 0.0, 0.0, 0.3872], ["Ga", 0.1667, 0.3333, 0.3872], ["Ga", 0.3333, 0.6667, 0.3872], ["Ga", 0.3333, 0.1667, 0.3872], ["Ga", 0.5, 0.5, 0.3872], ["Ga", 0.6667, 0.8333, 0.3872], ["Ga", 0.5, 0.0, 0.3872], ["Ga", 0.6667, 0.3333, 0.3872], ["Ga", 0.8333, 0.6667, 0.3872], ["Ga", 0.8333, 0.1667, 0.3872], ["N", 0.1667, 0.6667, 0.3732], ["N", 0.3333, 1.0, 0.3732], ["N", 0.1667, 0.1667, 0.3732], ["N", 0.3333, 0.5, 0.3732], ["N", 0.5, 0.8333, 0.3732], ["N", 0.5, 0.3333, 0.3732], ["N", 0.6667, 0.6667, 0.3732], ["N", 0.8333, 1.0, 0.3732], ["N", 0.6667, 0.1667, 0.3732], ["N", 0.8333, 0.5, 0.3732], ["N", 0.0, 0.8333, 0.3732], ["N", 1.0, 0.3333, 0.3732], ["H", 0.3333, 1.0, 0.3508], ["H", 0.1667, 0.1667, 0.3508], ["H", 0.3333, 0.5, 0.3508], ["H", 0.5, 0.8333, 0.3508], ["H", 0.6667, 0.6667, 0.3508], ["H", 0.6667, 0.1667, 0.3508], ["H", 0.8333, 0.5, 0.3508], ["H", 0.0, 0.8333, 0.3508], ["H", 1.0, 0.3333, 0.3508], ["Ga", 0.001, 0.5051, 0.0019], ["Ga", 0.1629, 0.8344, 0.9997], ["Ga", 0.9967, 0.0013, 0.0023], ["Ga", 0.1688, 0.338, 0.9989], ["Ga", 0.3322, 0.6715, 0.9984], ["Ga", 0.3384, 0.1651, 0.999], ["Ga", 0.4943, 0.498, 0.0028], ["Ga", 0.6658, 0.8368, 0.0022], ["Ga", 0.4977, 0.0006, 0.0031], ["Ga", 0.6786, 0.3358, 0.9977], ["Ga", 0.8254, 0.6652, 0.9986], ["Ga", 0.8335, 0.1675, 0.0015], ["N", 0.1667, 0.67, 0.0144], ["N", 0.3291, 0.9985, 0.0152], ["N", 0.1707, 0.1695, 0.0122], ["N", 0.3298, 0.5039, 0.0147], ["N", 0.4986, 0.8341, 0.0147], ["N", 0.5068, 0.3333, 0.0128], ["N", 0.6618, 0.667, 0.0142], ["N", 0.8327, 0.002, 0.0169], ["N", 0.6679, 0.1686, 0.0145], ["N", 0.833, 0.504, 0.0141], ["N", 0.9935, 0.832, 0.014], ["N", 0.0018, 0.3356, 0.0136], ["Ga", 0.1674, 0.6676, 0.0568], ["Ga", 0.3319, 0.9995, 0.0573], ["Ga", 0.1679, 0.1676, 0.0562], ["Ga", 0.3322, 0.5011, 0.0569], ["Ga", 0.4993, 0.8326, 0.0572], ["Ga", 0.5017, 0.3326, 0.0562], ["Ga", 0.6669, 0.6671, 0.057], ["Ga", 0.8331, 0.0002, 0.0583], ["Ga", 0.6672, 0.1676, 0.0571], ["Ga", 0.8326, 0.5006, 0.0567], ["Ga", 0.9989, 0.8324, 0.0566], ["Ga", 0.0008, 0.3336, 0.0567], ["N", 0.0, 0.5, 0.0709], ["N", 0.1667, 0.8333, 0.0709], ["N", 0.0, 0.0, 0.0709], ["N", 0.1667, 0.3333, 0.0709], ["N", 0.3333, 0.6667, 0.0709], ["N", 0.3333, 0.1667, 0.0709], ["N", 0.5, 0.5, 0.0709], ["N", 0.6667, 0.8333, 0.0709], ["N", 0.5, 0.0, 0.0709], ["N", 0.6667, 0.3333, 0.0709], ["N", 0.8333, 0.6667, 0.0709], ["N", 0.8333, 0.1667, 0.0709], ["Ga", 0.0, 0.5, 0.1138], ["Ga", 0.1667, 0.8333, 0.1138], ["Ga", 0.0, 0.0, 0.1138], ["Ga", 0.1667, 0.3333, 0.1138], ["Ga", 0.3333, 0.6667, 0.1138], ["Ga", 0.3333, 0.1667, 0.1138], ["Ga", 0.5, 0.5, 0.1138], ["Ga", 0.6667, 0.8333, 0.1138], ["Ga", 0.5, 0.0, 0.1138], ["Ga", 0.6667, 0.3333, 0.1138], ["Ga", 0.8333, 0.6667, 0.1138], ["Ga", 0.8333, 0.1667, 0.1138], ["N", 0.1667, 0.6667, 0.1279], ["N", 0.3333, 1.0, 0.1279], ["N", 0.1667, 0.1667, 0.1279], ["N", 0.3333, 0.5, 0.1279], ["N", 0.5, 0.8333, 0.1279], ["N", 0.5, 0.3333, 0.1279], ["N", 0.6667, 0.6667, 0.1279], ["N", 0.8333, 1.0, 0.1279], ["N", 0.6667, 0.1667, 0.1279], ["N", 0.8333, 0.5, 0.1279], ["N", 0.0, 0.8333, 0.1279], ["N", 1.0, 0.3333, 0.1279], ["Ga", 0.1667, 0.6667, 0.1708], ["Ga", 0.3333, 1.0, 0.1708], ["Ga", 0.1667, 0.1667, 0.1708], ["Ga", 0.3333, 0.5, 0.1708], ["Ga", 0.5, 0.8333, 0.1708], ["Ga", 0.5, 0.3333, 0.1708], ["Ga", 0.6667, 0.6667, 0.1708], ["Ga", 0.8333, 1.0, 0.1708], ["Ga", 0.6667, 0.1667, 0.1708], ["Ga", 0.8333, 0.5, 0.1708], ["Ga", 0.0, 0.8333, 0.1708], ["Ga", 1.0, 0.3333, 0.1708], ["N", 0.0, 0.5, 0.1848], ["N", 0.1667, 0.8333, 0.1848], ["N", 0.0, 0.0, 0.1848], ["N", 0.1667, 0.3333, 0.1848], ["N", 0.3333, 0.6667, 0.1848], ["N", 0.3333, 0.1667, 0.1848], ["N", 0.5, 0.5, 0.1848], ["N", 0.6667, 0.8333, 0.1848], ["N", 0.5, 0.0, 0.1848], ["N", 0.6667, 0.3333, 0.1848], ["N", 0.8333, 0.6667, 0.1848], ["N", 0.8333, 0.1667, 0.1848], ["Ga", 0.0, 0.5, 0.2277], ["Ga", 0.1667, 0.8333, 0.2277], ["Ga", 0.0, 0.0, 0.2277], ["Ga", 0.1667, 0.3333, 0.2277], ["Ga", 0.3333, 0.6667, 0.2277], ["Ga", 0.3333, 0.1667, 0.2277], ["Ga", 0.5, 0.5, 0.2277], ["Ga", 0.6667, 0.8333, 0.2277], ["Ga", 0.5, 0.0, 0.2277], ["Ga", 0.6667, 0.3333, 0.2277], ["Ga", 0.8333, 0.6667, 0.2277], ["Ga", 0.8333, 0.1667, 0.2277], ["N", 0.1667, 0.6667, 0.2417], ["N", 0.3333, 1.0, 0.2417], ["N", 0.1667, 0.1667, 0.2417], ["N", 0.3333, 0.5, 0.2417], ["N", 0.5, 0.8333, 0.2417], ["N", 0.5, 0.3333, 0.2417], ["N", 0.6667, 0.6667, 0.2417], ["N", 0.8333, 1.0, 0.2417], ["N", 0.6667, 0.1667, 0.2417], ["N", 0.8333, 0.5, 0.2417], ["N", 0.0, 0.8333, 0.2417], ["N", 1.0, 0.3333, 0.2417], ["H", 0.3333, 1.0, 0.2641], ["H", 0.1667, 0.1667, 0.2641], ["H", 0.3333, 0.5, 0.2641], ["H", 0.5, 0.8333, 0.2641], ["H", 0.6667, 0.6667, 0.2641], ["H", 0.6667, 0.1667, 0.2641], ["H", 0.8333, 0.5, 0.2641], ["H", 0.0, 0.8333, 0.2641], ["H", 1.0, 0.3333, 0.2641], ["O", 0.8434, 0.7001, 0.6537], ["Lu", 0.6616, 0.6803, 0.6755], ["O", 0.9861, 0.7228, 0.7193], ["B", 0.1769, 0.6524, 0.6546], ["O", 0.9268, 0.9349, 0.8996], ["O", 0.6644, 0.0014, 0.9018], ["Lu", 0.0108, 0.2838, 0.6889], ["B", 0.4939, 0.6312, 0.838], ["O", 0.963, 0.449, 0.7103], ["Lu", 0.6485, 0.9824, 0.6802], ["Lu", 0.7728, 0.6237, 0.7413], ["O", 0.6904, 0.8908, 0.9624], ["B", 0.8255, 0.0049, 0.9606], ["B", 0.8398, 0.9315, 0.8195], ["O", 0.2042, 0.3583, 0.9583], ["O", 0.5196, 0.8046, 0.7152], ["O", 0.1093, 0.5241, 0.8236], ["B", 0.3379, 0.4094, 0.9472], ["Lu", 0.1124, 0.9698, 0.729], ["Lu", 0.2337, 0.5322, 0.7848], ["O", 0.0004, 0.4899, 0.7627], ["O", 0.59, 0.3771, 0.9049], ["O", 0.3224, 0.7895, 0.7795], ["B", 0.9744, 0.4068, 0.7382], ["O", 0.1355, 0.8291, 0.9605], ["Lu", 0.9804, 0.1299, 0.7682], ["O", 0.995, 0.5016, 0.9612], ["O", 0.721, 0.0014, 0.7657], ["O", 0.5817, 0.3977, 0.7488], ["Lu", 0.1217, 0.3386, 0.9078], ["O", 0.5258, 0.2961, 0.6867], ["Lu", 0.6707, 0.4687, 0.8636], ["O", 0.1706, 0.5415, 0.8996], ["B", 0.7086, 0.2503, 0.8347], ["O", 0.5682, 0.7572, 0.763], ["O", 0.4733, 0.1039, 0.9192], ["O", 0.3153, 0.4341, 0.7522], ["O", 0.1457, 0.7615, 0.6554], ["O", 0.6027, 0.6441, 0.7223], ["O", 0.914, 0.0719, 0.8139], ["O", 0.2333, 0.4107, 0.7032], ["O", 0.287, 0.9179, 0.7282], ["O", 0.5767, 0.073, 0.7131], ["O", 0.7934, 0.6579, 0.9585], ["O", 0.4856, 0.366, 0.7957], ["Lu", 0.9605, 0.7738, 0.8679], ["Lu", 0.3376, 0.357, 0.8284], ["B", 0.6025, 0.4266, 0.7781], ["O", 0.4951, 0.4956, 0.6549], ["Lu", 0.6167, 0.5633, 0.9264], ["O", 0.94, 0.983, 0.9626], ["Lu", 0.3636, 0.2015, 0.8997], ["O", 0.6191, 0.8141, 0.6507], ["B", 0.8753, 0.9494, 0.7166], ["O", 0.2876, 0.1628, 0.7137], ["O", 0.8556, 0.8734, 0.8441], ["O", 0.5618, 0.7149, 0.9146], ["O", 0.828, 0.2992, 0.8187], ["O", 0.5778, 0.1826, 0.8213], ["O", 0.2073, 0.3814, 0.8608], ["O", 0.8748, 0.5866, 0.8452], ["B", 0.2674, 0.4798, 0.729], ["Lu", 0.0083, 0.2801, 0.836], ["O", 0.3714, 0.1532, 0.9591], ["O", 0.7563, 0.6653, 0.8893], ["Lu", 0.7022, 0.8431, 0.8817], ["O", 0.3326, 0.7009, 0.9592], ["O", 0.053, 0.5182, 0.6535], ["O", 0.0257, 0.7239, 0.9066], ["O", 0.7833, 0.896, 0.6948], ["B", 0.0099, 0.0754, 0.8935], ["O", 0.9615, 0.1552, 0.8795], ["Lu", 0.3516, 0.2662, 0.7554], ["O", 0.2487, 0.9852, 0.8816], ["Lu", 0.2344, 0.8709, 0.8081], ["O", 0.4607, 0.4752, 0.9631], ["O", 0.3359, 0.0899, 0.8139], ["O", 0.5124, 0.7448, 0.853], ["Lu", 0.4077, 0.0714, 0.6899], ["O", 0.4963, 0.0055, 0.655], ["O", 0.7446, 0.3312, 0.9588], ["B", 0.2686, 0.8757, 0.879], ["O", 0.9904, 0.0838, 0.7147], ["O", 0.3042, 0.6687, 0.6528], ["O", 0.3272, 0.8225, 0.8986], ["O", 0.8484, 0.1372, 0.962], ["O", 0.7376, 0.5238, 0.786], ["Lu", 0.6938, 0.2041, 0.9072], ["O", 0.9769, 0.2853, 0.7401], ["B", 0.6549, 0.3959, 0.6808], ["Lu", 0.933, 0.5977, 0.6796], ["Lu", 0.9266, 0.5327, 0.8055], ["O", 0.732, 0.3956, 0.6565], ["O", 0.4889, 0.0122, 0.963], ["O", 0.1425, 0.1452, 0.9046], ["Lu", 0.1548, 0.6718, 0.9312], ["O", 0.1442, 0.2833, 0.6539], ["O", 0.3861, 0.5757, 0.8174], ["O", 0.7154, 0.2793, 0.864], ["Lu", 0.497, 0.9319, 0.7475], ["O", 0.4448, 0.2557, 0.8524], ["O", 0.5362, 0.5395, 0.8462], ["O", 0.2967, 0.1254, 0.6541], ["O", 0.8334, 0.1596, 0.6591], ["O", 0.3519, 0.3966, 0.918], ["O", 0.2471, 0.5885, 0.736], ["Lu", 0.9678, 0.8265, 0.937], ["O", 0.1501, 0.0871, 0.7665], ["O", 0.2165, 0.7949, 0.8524], ["O", 0.7265, 0.5165, 0.6981], ["O", 0.0525, 0.7436, 0.7848], ["O", 0.7405, 0.8408, 0.7993], ["O", 0.877, 0.8749, 0.7411], ["B", 0.4413, 0.0893, 0.9482], ["Lu", 0.5021, 0.8551, 0.9303], ["B", 0.5621, 0.733, 0.7324], ["O", 0.1473, 0.3096, 0.7997], ["B", 0.684, 0.8732, 0.7761], ["O", 0.9044, 0.3441, 0.9219], ["Lu", 0.3304, 0.3119, 0.6774], ["B", 0.4521, 0.1745, 0.8294], ["Lu", 0.2638, 0.6195, 0.8596], ["Lu", 0.1448, 0.7082, 0.7447], ["B", 0.8801, 0.391, 0.9474]]}, "definitions": "The barrier for holes is the channel's valence edge less the insulator's, and that for electrons is the insulator's conduction edge less the channel's. By our own rule, the glass's valence edge passes over one filled level for every 20 anions, which in oxides usually puts it 0.2 to 0.7 eV under the highest, and with nitrogen can put it further. Its conduction edge passes over up to as many empty levels that are spread over fewer than ten atoms.", "run_times": ["r²SCAN and HSE06 on the channel's crystal (4 atoms): 11 s on 16 vCPUs (Intel Xeon).", "melt, quench and vibrations of the glass with PET-MAD, 6 runs (110 atoms): 1,332 to 1,595 s each on 4 vCPUs (Intel Xeon).", "r²SCAN relaxation of the glass in the DFT code, 6 runs (110 atoms): 280 to 858 s each on 16 vCPUs (AMD EPYC, Intel Xeon).", "levels of the glass in the DFT code, once with HSE06 and twice with dielectric-dependent PBE0, 6 runs (110 atoms): 381 to 965 s each on 16 vCPUs (AMD EPYC).", "melt and quench of the insulator on the channel with PET-MAD, 10 runs (292 atoms): 625 to 1,617 s each on 16 vCPUs (AMD EPYC, Intel Xeon).", "r²SCAN relaxation of the stack in the DFT code, 10 runs (382 atoms): 405 to 1,463 s each on 16 vCPUs (AMD EPYC, Intel Xeon)."]}